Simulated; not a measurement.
{"series": "The ions of M(CO)5(PH3), in the gas", "what_changes": "the central atom, M", "about": "These values are gathered from the members' own records, and the series may have further members that aren't given here. A pair of members is compared in the methods that have both. The methods disagree on it if two put it in opposite orders, each by more than any stated margin, and it's otherwise too close to tell if one is within that margin. Signs are counted likewise. A percentage is null where the mean size is within the margin. Agreement between methods doesn't show that they're right.", "quantities": [{"quantity": "the vertical ionisation energy, in eV", "methods_and_checks": ["Single points in PySCF, in a triple-zeta basis with diffuse functions (quadruple zeta for CCSD(T)), on ωB97X-D3(BJ) structures, with a shared spin–orbit shift and, unless the value is vertical, zero-point energy. A member may never have been made. The check that follows covers only the members that are marked as within it. On 24 measured vertical ionisation energies of transition metals' compounds (d⁰ and d¹⁰ halides and oxides, metallocenes and two carbonyls), ωB97M-V is off by a mean of 0.22 eV (2.3%), which passes the limit of 5% that was set beforehand, as do its trends."], "members": [{"member": "Cr(CO)5(PH3)", "note": "The double hybrid lies 0.64 eV outside the other functionals' range for this value. Either side may be wrong, as where one determinant describes a species badly.", "ωB97M-V": 7.75, "PBE0-D3(BJ)": 8.0, "r²SCAN-D4": 8.19, "B2GP-PLYP-D3(BJ)": 8.83}, {"member": "Mo(CO)5(PH3)", "ωB97M-V": 7.86, "PBE0-D3(BJ)": 8.14, "r²SCAN-D4": 8.24, "B2GP-PLYP-D3(BJ)": 8.23}, {"member": "W(CO)5(PH3)", "note": "ωB97M-V lies 0.31 eV outside the other functionals' range for this value, so the main value is unsure. In smaller compounds of transition metals where it did so, CCSD(T) usually lay towards the others.", "ωB97M-V": 7.73, "PBE0-D3(BJ)": 8.04, "r²SCAN-D4": 8.12, "B2GP-PLYP-D3(BJ)": 8.08}], "agreement": {"margin": 0.05, "all methods": {"on_each_member's_sign": {"agree": 3, "disagree": 0}, "on_each_pair's_order": {"agree": 1, "disagree": 1, "too_close_to_tell": 1}}, "PBE0-D3(BJ) against ωB97M-V": {"on_each_member's_sign": {"agree": 3, "disagree": 0}, "on_each_pair's_order": {"agree": 2, "disagree": 0, "too_close_to_tell": 1}, "mean_difference": 0.28, "mean_absolute_difference_as_percent_of_the_mean_size": 3.6, "mean_absolute_difference_in_changes_between_members_as_percent_of_their_mean_size": 46.2}, "r²SCAN-D4 against ωB97M-V": {"on_each_member's_sign": {"agree": 3, "disagree": 0}, "on_each_pair's_order": {"agree": 1, "disagree": 0, "too_close_to_tell": 2}, "mean_difference": 0.403, "mean_absolute_difference_as_percent_of_the_mean_size": 5.2, "mean_absolute_difference_in_changes_between_members_as_percent_of_their_mean_size": 46.2}, "B2GP-PLYP-D3(BJ) against ωB97M-V": {"on_each_member's_sign": {"agree": 3, "disagree": 0}, "on_each_pair's_order": {"agree": 1, "disagree": 1, "too_close_to_tell": 1}, "mean_difference": 0.6, "mean_absolute_difference_as_percent_of_the_mean_size": 7.7, "mean_absolute_difference_in_changes_between_members_as_percent_of_their_mean_size": 561.5}}}, {"quantity": "the adiabatic ionisation energy, in eV", "methods_and_checks": ["Single points in PySCF, in a triple-zeta basis with diffuse functions (quadruple zeta for CCSD(T)), on ωB97X-D3(BJ) structures, with a shared spin–orbit shift and, unless the value is vertical, zero-point energy. A member may never have been made. Each ion has the lowest form that any start reached. Other isomers weren't searched for, and may lie lower. The check that follows covers only the members that are marked as within it. On 23 measured adiabatic ionisation energies of transition metals' compounds (small oxides, carbonyls, Cp compounds and three monofluorides), ωB97M-V is off by a mean of 0.22 eV (2.9%), which passes the limit of 5% that was set beforehand, as do its trends."], "members": [{"member": "Cr(CO)5(PH3)", "note": "ωB97M-V lies 0.43 eV outside the other functionals' range for this value, so the main value is unsure. In smaller compounds of transition metals where it did so, CCSD(T) usually lay towards the others. The double hybrid lies 0.75 eV outside the other functionals' range for this value. Either side may be wrong, as where one determinant describes a species badly.", "ωB97M-V": 7.24, "PBE0-D3(BJ)": 7.67, "r²SCAN-D4": 7.95, "B2GP-PLYP-D3(BJ)": 8.7}, {"member": "Mo(CO)5(PH3)", "note": "ωB97M-V lies 0.40 eV outside the other functionals' range for this value, so the main value is unsure. In smaller compounds of transition metals where it did so, CCSD(T) usually lay towards the others.", "ωB97M-V": 7.48, "PBE0-D3(BJ)": 7.87, "r²SCAN-D4": 8.02, "B2GP-PLYP-D3(BJ)": 7.99}, {"member": "W(CO)5(PH3)", "note": "ωB97M-V lies 0.39 eV outside the other functionals' range for this value, so the main value is unsure. In smaller compounds of transition metals where it did so, CCSD(T) usually lay towards the others.", "ωB97M-V": 7.53, "PBE0-D3(BJ)": 7.92, "r²SCAN-D4": 8.07, "B2GP-PLYP-D3(BJ)": 7.97}], "agreement": {"margin": 0.05, "all methods": {"on_each_member's_sign": {"agree": 3, "disagree": 0}, "on_each_pair's_order": {"agree": 0, "disagree": 2, "too_close_to_tell": 1}}, "PBE0-D3(BJ) against ωB97M-V": {"on_each_member's_sign": {"agree": 3, "disagree": 0}, "on_each_pair's_order": {"agree": 2, "disagree": 0, "too_close_to_tell": 1}, "mean_difference": 0.403, "mean_absolute_difference_as_percent_of_the_mean_size": 5.4, "mean_absolute_difference_in_changes_between_members_as_percent_of_their_mean_size": 13.8}, "r²SCAN-D4 against ωB97M-V": {"on_each_member's_sign": {"agree": 3, "disagree": 0}, "on_each_pair's_order": {"agree": 2, "disagree": 0, "too_close_to_tell": 1}, "mean_difference": 0.597, "mean_absolute_difference_as_percent_of_the_mean_size": 8.0, "mean_absolute_difference_in_changes_between_members_as_percent_of_their_mean_size": 58.6}, "B2GP-PLYP-D3(BJ) against ωB97M-V": {"on_each_member's_sign": {"agree": 3, "disagree": 0}, "on_each_pair's_order": {"agree": 0, "disagree": 2, "too_close_to_tell": 1}, "mean_difference": 0.803, "mean_absolute_difference_as_percent_of_the_mean_size": 10.8, "mean_absolute_difference_in_changes_between_members_as_percent_of_their_mean_size": 351.7}}}, {"quantity": "the adiabatic electron affinity, in eV", "methods_and_checks": ["Single points in PySCF, in a triple-zeta basis with diffuse functions (quadruple zeta for CCSD(T)), on ωB97X-D3(BJ) structures, with a shared spin–orbit shift and, unless the value is vertical, zero-point energy. A member may never have been made. Each ion has the lowest form that any start reached. Other isomers weren't searched for, and may lie lower. The check that follows covers only the members that are marked as within it. On 36 measured adiabatic electron affinities of transition metals' compounds (mostly oxides and carbonyls, with only two halides), ωB97M-V is off by a mean of 0.20 eV (9.8%), which passes the limit of 12% that was set beforehand, as do its trends."], "members": [{"member": "Cr(CO)5(PH3)", "note": "Cr(CO)5(PH3)⁻ has 1 stretched or broken Cr–P bond (3.93 Å). Without the long bond, its pieces are C5CrO5 (Hirshfeld charge -0.96) and PH3 (Hirshfeld charge -0.03). So this value isn't comparable with an intact ion's. In the reference determinant of B2GP-PLYP-D3(BJ), Cr(CO)5(PH3)⁻ is a mixture of spins (⟨S²⟩ is 1.07, against 0.75 for a pure doublet), which makes B2GP-PLYP-D3(BJ) less sure.", "ωB97M-V": 0.62, "PBE0-D3(BJ)": 0.81, "r²SCAN-D4": 1.05, "B2GP-PLYP-D3(BJ)": 0.03}, {"member": "Mo(CO)5(PH3)", "note": "Mo(CO)5(PH3)⁻ has 1 stretched or broken Mo–P bond (3.99 Å). Without the long bond, its pieces are C5MoO5 (Hirshfeld charge -0.95) and PH3 (Hirshfeld charge -0.05). So this value isn't comparable with an intact ion's.", "ωB97M-V": 0.51, "PBE0-D3(BJ)": 0.69, "r²SCAN-D4": 0.91, "B2GP-PLYP-D3(BJ)": 0.47}, {"member": "W(CO)5(PH3)", "note": "W(CO)5(PH3)⁻ has 1 stretched or broken W–P bond (3.95 Å). Without the long bond, its pieces are C5O5W (Hirshfeld charge -0.96) and PH3 (Hirshfeld charge -0.04). So this value isn't comparable with an intact ion's. In B2GP-PLYP-D3(BJ) the first search's form of W(CO)5(PH3)⁻ is lower than the one given, by up to 0.11 eV.", "ωB97M-V": 0.54, "PBE0-D3(BJ)": 0.69, "r²SCAN-D4": 0.89, "B2GP-PLYP-D3(BJ)": 0.43}], "agreement": {"margin": 0.05, "all methods": {"on_each_member's_sign": {"agree": 2, "disagree": 0, "too_close_to_tell": 1}, "on_each_pair's_order": {"agree": 0, "disagree": 2, "too_close_to_tell": 1}}, "PBE0-D3(BJ) against ωB97M-V": {"on_each_member's_sign": {"agree": 3, "disagree": 0}, "on_each_pair's_order": {"agree": 2, "disagree": 0, "too_close_to_tell": 1}, "mean_difference": 0.173, "mean_absolute_difference_as_percent_of_the_mean_size": 31.1, "mean_absolute_difference_in_changes_between_members_as_percent_of_their_mean_size": 36.4}, "r²SCAN-D4 against ωB97M-V": {"on_each_member's_sign": {"agree": 3, "disagree": 0}, "on_each_pair's_order": {"agree": 2, "disagree": 0, "too_close_to_tell": 1}, "mean_difference": 0.393, "mean_absolute_difference_as_percent_of_the_mean_size": 70.7, "mean_absolute_difference_in_changes_between_members_as_percent_of_their_mean_size": 72.7}, "B2GP-PLYP-D3(BJ) against ωB97M-V": {"on_each_member's_sign": {"agree": 2, "disagree": 0, "too_close_to_tell": 1}, "on_each_pair's_order": {"agree": 0, "disagree": 2, "too_close_to_tell": 1}, "mean_difference": -0.247, "mean_absolute_difference_as_percent_of_the_mean_size": 44.3, "mean_absolute_difference_in_changes_between_members_as_percent_of_their_mean_size": 500.0}}}, {"quantity": "the peak of the total cross section for ionisation by electrons, in Å²", "methods_and_checks": ["The binary-encounter-Bethe (BEB) model, on PySCF's Hartree–Fock orbitals with its threshold moved to DFT's ionisation energy, or on G₀W₀'s levels from ωB97X-D3(BJ). Both have core potentials beyond Ne. On 1 measured peak cross section of a transition metal's compound, BEB on Hartree–Fock's levels is off by 0.30 Å² (2.0%), but that is too few to judge."], "members": [{"member": "Cr(CO)5(PH3)", "BEB on Hartree–Fock's levels": 20.5, "BEB on G₀W₀'s levels": 24.1}, {"member": "Mo(CO)5(PH3)", "BEB on Hartree–Fock's levels": 22.7, "BEB on G₀W₀'s levels": 26.2}, {"member": "W(CO)5(PH3)", "BEB on Hartree–Fock's levels": 22.6, "BEB on G₀W₀'s levels": 26.3}], "agreement": {"BEB on G₀W₀'s levels against BEB on Hartree–Fock's levels": {"on_each_member's_sign": {"agree": 3, "disagree": 0}, "on_each_pair's_order": {"agree": 2, "disagree": 1}, "mean_difference": 3.6, "mean_absolute_difference_as_percent_of_the_mean_size": 16.4, "mean_absolute_difference_in_changes_between_members_as_percent_of_their_mean_size": 9.1}}}, {"quantity": "the mean static electronic polarisability, in Å³", "methods_and_checks": ["ωB97M-V without its VV10 term, in PySCF, with all electrons in x2c-TZVPPall and diffuse functions. The polarisability is the electronic part alone, from the dipole in small static fields. The check that follows covers only the members that are marked as within it. On 16 measured polarisabilities (of hydrides, halides, three metallocenes and OsO4), ωB97M-V is off by a mean of 0.31 Å³ (3.6%), which passes the limit of 6% that was set beforehand, as do its trends."], "members": [{"member": "Cr(CO)5(PH3)", "ωB97M-V": 20.2}, {"member": "Mo(CO)5(PH3)", "ωB97M-V": 22.7}, {"member": "W(CO)5(PH3)", "ωB97M-V": 23.4}]}]}